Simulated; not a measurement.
{"formula": "LaAg2MnCl8", "space_group": "P-1", "property": "refractive index and optical absorption", "method": {"name": "r²SCAN+U+rVV10 by independent particles, moved to HSE06's gap, without excitons, local fields, phonons or spin–orbit coupling", "program": "dft", "known_error": "We have no test on magnets, and in our tests on 54 other crystals with direct gaps over 1.2 eV, it missed the refractive index measured below the gap by 3% on average."}, "notes": ["HSE06 can hold up moments and open a false gap in a compound that is really a metal, as many with one d electron or a mixed valence are.", "The onsets share the error of HSE06's gap. In our tests on 44 magnetic insulators of 3d metals, HSE06 missed the measured gap, mostly an edge of absorption, by 0.7 eV on average, and was usually too wide.", "Coordinates of k are in the reciprocal axes of the conventional cell.", "The remaining notes are on the crystal's structure and ground state.", "In our tests on five chlorides and bromides, the gap in r²SCAN with a U was up to 1.5 eV too narrow.", "r²SCAN+U+rVV10 can choose the wrong magnetic order, or give one to a crystal that really has none."], "caution": "The crystal's structure or ground state is in some doubt; see the notes after the results.", "structure": {"cell": {"a": 6.119, "b": 6.42, "c": 8.109, "alpha": 88.91, "beta": 107.95, "gamma": 102.63}, "sites": [["Ag", "2i", 0.2465, 0.5235, 0.7761], ["La", "1a", 0, 0, 0], ["Mn", "1b", 0, 0, 0.5], ["Cl", "2i", 0.2125, 0.8688, 0.3424], ["Cl", "2i", 0.2221, 0.3377, 0.5013], ["Cl", "2i", 0.2924, 0.9368, 0.8016], ["Cl", "2i", 0.2593, 0.4147, 0.0845]], "relaxed_in": "r²SCAN+U+rVV10 (U = 1.7 eV on Mn)", "starting_structure": "a calculated one from the Alexandria database"}, "values": {"refractive_index_at_long_wavelengths": 2.04, "electronic_permittivity": 4.19, "refractive_index_at_589_nm": 1.78, "refractive_index_at_589_nm_by_polarisation": {"at 46° from b": 1.38, "at 45° from a": 1.9, "at 32° from c": 2.04}, "birefringence_at_long_wavelengths": 0.337, "birefringence_at_589_nm": 0.663, "abbe_number": null, "onset_of_direct_absorption_at_1_per_μm_eV": 1.59, "onset_above_band_gap_eV": 0.08, "onset_of_direct_absorption_at_10_per_μm_eV": 1.92, "direct_absorption_at_589_nm_per_μm": 8.6, "efficiency_of_an_ideal_solar_cell_0.5_μm_thick_by_direct_absorption_percent": 28.2}, "ground_state": {"method": "r²SCAN+U+rVV10", "program": "dft", "energy_above_hull_meV_per_atom": 95, "magnetic_order": "ferromagnetic", "kind_of_order_is_decided_in_this_method": false}, "notes_on_the_results": {"notes": ["Every transition is moved up by 1.00 eV, which makes the least direct gap 1.58 eV, as in HSE06. The band gap in HSE06 is 1.51 eV, and without phonons nothing is absorbed between the two.", "The transition across r²SCAN+U+rVV10's least direct gap, at a point near k = (−0.4, 0.44, 0.61), is forbidden or nearly so: its Kane energy 2|p|²/m is under 0.01 eV. No transition at that point up to 3.0 eV higher has a mean Kane energy of 1 eV.", "The polarisations' onsets lie close together: their spread, from where one reaches 1 per μm to where all do, is 0.03 eV.", "Up to 9 eV, the mean ε₂, smoothed by 0.1 eV, has 5 peaks, of which the lowest in energy and the most prominent are 2.3 at 1.9 eV, 0.87 at 2.7 eV, 1.0 at 3.3 eV and 2.4 at 6.9 eV.", "Light of 589 nm lies above the direct gap, so the index there is the real part of a complex one, which we haven't tested and which can change fast with the wavelength. The mean index doesn't rise from 656 nm to 486, where it is 2.32 and 2.00, so it has no Abbe number.", "The mean indices, the absorption, its onsets and the efficiency are from n and k averaged over the three principal polarisations, whose permittivities are the eigenvalues of the complex tensor. The electronic permittivity is the mean of those eigenvalues in the static limit, and so needn't be the mean index squared. At 589 nm the three polarisations have indices of 1.46, 1.88 and 2.00, and coefficients 4πk/λ of 20, 1.5 and 4.4 per μm. The principal polarisations aren't all linear here, so their indices differ from those of linear ones, which give the birefringence. Where the polarisations differ much, a real film or powder can be far from their mean, depending on its grains' size and orientation.", "Sunlight (AM1.5G) offers 28.6 mA/cm² above the band gap of 1.51 eV, of which a film 500 nm thick on a mirror, with no reflection at its front, absorbs 25.3 by direct transitions. With only the radiative loss of a perfect absorber with that gap, a film's efficiency would be 28.2%. That is as uncertain as the absorption near the edge.", "The shift exceeds the gap that it corrects, so the strength of the absorption near the edge is uncertain. Where that absorption is strong, the index is uncertain too, even at long wavelengths. In a magnet one shift for all transitions is crude, and those within an ion's own shell, which colour many such crystals, are missing. r²SCAN+U+rVV10 misplaces the f levels of La, so the transitions from or to them are unreliable.", "The remaining notes are on the crystal's structure and ground state.", "The magnetic order is undecided, since the lowest states are too close to rank with confidence."]}, "run_times": {"this_property": ["HSE06 single point with band energies (12 atoms, 24 k-points, bands at 6 k-points, spin-polarised): 50 s on 16 vCPUs (Intel Xeon).", "r²SCAN+U+rVV10 single point with independent-particle optics (12 atoms, 144 k-points, 72-point k-mesh for the optics, 134 bands, k·p interpolation between the k-points, spin-polarised): 1.9 min on 16 vCPUs (Intel Xeon).", "r²SCAN+U+rVV10 single point with independent-particle optics (12 atoms, 144 k-points, 1 k-point for the optics, 36 empty bands, spin-polarised): 2.0 min on 16 vCPUs (Intel Xeon).", "Together these used 76 vCPU-minutes."]}}